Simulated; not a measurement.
{"formula": "C4H2CuN2O2", "space_group": "C2/c", "property": "effective masses", "method": {"name": "r²SCAN+rVV10 without spin–orbit coupling or phonons, as the bare bands' conductivity masses, averaged over each edge's carriers at 300 K", "program": "The DFT code and BoltzTraP2 26.3.1"}, "notes": ["The layers lie in the bc plane.", "A carrier's mass is the harmonic mean over directions.", "The distance to the next band is the least at one k-point, among the states within 0.1 eV of the edge.", "The moments are held in their order, which a real crystal may have lost at 300 K. Another order, even of nearly the same energy, can halve or double a heavy mass.", "Values are capped at 50 mₑ. A heavier mass is only rough, and the interpolation's noise can make it far too light.", "Coordinates of k are in the reciprocal axes of the conventional cell.", "The remaining notes are on the crystal's structure and ground state.", "r²SCAN binds monovalent Cu in oxides too weakly against divalent Cu and the metal, by about 0.1 eV for each Cu atom in our test against measurement. So it makes Cu₂O unstable against CuO and Cu, though the real one is stable.", "Without a U, the gap in r²SCAN+rVV10 of a compound with moments on an open d shell can be several times too narrow.", "r²SCAN+rVV10 can choose the wrong magnetic order, or give one to a crystal that really has none."], "caution": "Some of these results are doubtful; see the notes after them.", "values": {"electron_mass_mₑ": 20, "electron_masses_by_direction_mₑ": {"along c": 9.3, "along b": 23, "normal to the bc plane": "over 50"}, "electron_mass_within_layers_mₑ": 13, "electron_density_of_states_mass_mₑ": 20, "effective_density_of_conduction_states_at_300_K_per_cm3": 2.2e+21, "conduction_bottom_at": "near k = (1, 0.33, 0)", "distance_to_the_next_conduction_band_of_its_spin_eV": 0.0, "hole_mass_mₑ": 15, "hole_masses_by_direction_mₑ": {"along b": 9.4, "at 2° from c": 12, "at 2° from the normal to the bc plane": "over 50"}, "hole_mass_within_layers_mₑ": 10, "hole_density_of_states_mass_mₑ": 13, "effective_density_of_valence_states_at_300_K_per_cm3": 1.2e+21, "valence_top_at": "zone-boundary point k = (0.5, 0.5, 0)", "distance_to_the_next_valence_band_of_its_spin_eV": 0.0}, "structure": {"cell": {"a": 15.058, "b": 4.832, "c": 12.88, "beta": 100.56}, "sites": [["Cu", "8f", 0.2415, 0.168, 0.3526], ["C", "8f", 0.0829, 0.215, 0.9424], ["C", "8f", 0.1089, 0.3916, 0.8686], ["C", "8f", 0.1353, 0.3, 0.0377], ["C", "8f", 0.1485, 0.1958, 0.1456], ["O", "8f", 0.1141, -0.0164, 0.1724], ["O", "8f", 0.2053, 0.3468, 0.2131], ["N", "8f", 0.1731, 0.4319, 0.4174], ["N", "8f", 0.1886, 0.4875, 0.5204], ["H", "8f", 0.0331, 0.0531, 0.9277], ["H", "8f", 0.0876, 0.3969, 0.7843]], "relaxed_in": "r²SCAN+rVV10", "starting_structure": "a measured one from the Crystallography Open Database"}, "ground_state": {"method": "r²SCAN+rVV10", "program": "dft", "energy_above_hull_meV_per_atom": 251, "magnetic_order": "antiferromagnetic"}, "notes_on_the_results": {"notes": ["The conduction band comes within 0.02 eV of its bottom at a point near k = (0, 0.4, 0) too.", "Electrons, whose edge lies at a point near k = (1, 0.33, 0): 9.31 mₑ along c, 23.2 along b and 440 normal to the bc plane, with a harmonic mean of 19.6. Within the layers the mass runs from 9.31 mₑ along c to 23.2 along b, with a harmonic mean of 13.3. Their band comes within 0.02 eV of that edge at a point near k = (0, 0.4, 0), where the gap counts as direct. Their density-of-states mass, with all bands and valleys, is 19.5 mₑ. At the edge's own wavevector, the next band of its spin lies 0.07 eV higher. Among the states within 0.1 eV of the edge, that vertical distance falls to zero.", "The valence band comes within 0.02 eV of its top at a point near k = (0, 0.4, 0) too.", "Holes, whose edge lies at the zone-boundary point k = (0.5, 0.5, 0): 9.37 mₑ along b, 11.8 at 2° from c and 78 at 2° from the normal to the bc plane, with a harmonic mean of 14.7. Within the layers the mass runs from 9.37 mₑ along b to 11.8 along c, with a harmonic mean of 10.4. Their band comes within 0.02 eV of that edge at a point near k = (0, 0.4, 0), where the gap counts as direct. Their density-of-states mass, with all bands and valleys, is 13.2 mₑ. At the edge's own wavevector, the next band of its spin lies 0.06 eV lower. Among the states within 0.1 eV of the edge, that vertical distance falls to zero.", "HSE06 puts the conduction bottom at zone-boundary point k = (0.5, 0.5, 0), so the electrons' masses may differ from these.", "The gap of these bands, 1.80 eV, is well under HSE06's, 3.77, but HSE06 can overstate the gaps of such compounds, so either may be the nearer."], "on_the_method": {"known_error": "We have no test on magnets or on bands as narrow as its electrons' and holes', whose masses depend strongly on the functional, and whose real carriers often hop as small polarons."}}, "run_times": {"this_property": ["r²SCAN+rVV10 single point with band energies, 6 runs (44 atoms, 96 k-points, spin-polarised): from 47 s (bands at 1 k-point) to 4.8 min (bands at 320 k-points) on 16 vCPUs (AMD EPYC), summing to 15 min.", "BoltzTraP2, band interpolation and Boltzmann transport (44 atoms, 16 bands, 274 irreducible k-points): 6 s on 4 vCPUs (AMD EPYC).", "Together these used 4.0 vCPU-hours."]}}